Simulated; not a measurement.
{"formula": "Sr2Co(SeO3)3", "space_group": "P-1", "property": "effective masses", "method": {"name": "r²SCAN+U without spin–orbit coupling or phonons, as the bare bands' conductivity masses, averaged over each edge's carriers at 300 K", "program": "The DFT code and BoltzTraP2 26.3.1"}, "notes": ["A carrier's mass is the harmonic mean over directions.", "The distance to the next band is the least at one k-point, among the states within 0.1 eV of the edge.", "The moments are held in their order, which a real crystal may have lost at 300 K. Another order, even of nearly the same energy, can halve or double a heavy mass.", "Values are capped at 50 mₑ. A heavier mass is only rough, and the interpolation's noise can make it far too light.", "These masses can depend strongly on the U, and with the same U two codes differed by a quarter in one of our tests. Real carriers in such a crystal may hop as small polarons, which are left out.", "The remaining notes are on the crystal's structure and ground state.", "In our tests on oxides, the gap in r²SCAN with a U missed measured ones by 0.5 eV on average, and was about as often too wide as too narrow.", "r²SCAN+U can choose the wrong magnetic order, or give one to a crystal that really has none."], "caution": "Some of these results are doubtful; see the notes after them.", "structure": {"cell": {"a": 7.343, "b": 7.659, "c": 8.749, "alpha": 103.37, "beta": 105.59, "gamma": 95.42}, "sites": [["Sr", "2i", 0.1262, 0.4845, 0.3053], ["Sr", "2i", 0.2539, 0.9106, 0.1102], ["Co", "2i", 0.4037, 0.6637, 0.745], ["Se", "2i", 0.134, 0.9162, 0.7048], ["Se", "2i", 0.2652, 0.3642, 0.9135], ["Se", "2i", 0.4027, 0.2102, 0.5427], ["O", "2i", 0.013, 0.1258, 0.1825], ["O", "2i", 0.0254, 0.2965, 0.8551], ["O", "2i", 0.1318, 0.6989, 0.5954], ["O", "2i", 0.2693, 0.5896, 0.9106], ["O", "2i", 0.3272, 0.3676, 0.116], ["O", "2i", 0.3356, 0.4204, 0.568], ["O", "2i", 0.3517, 0.9456, 0.8504], ["O", "2i", 0.3736, 0.7506, 0.3279], ["O", "2i", 0.4393, 0.1799, 0.3556]], "relaxed_in": "r²SCAN+U (U = 2.3 eV on Co)", "starting_structure": "a calculated one from the Materials Project"}, "values": {"electron_mass_mₑ": 35, "electron_masses_by_direction_mₑ": {"at 3° from b": 18, "at 19° from [101]": 36, "at 11° from [10−1]": "over 50"}, "electron_density_of_states_mass_mₑ": 9.4, "effective_density_of_conduction_states_at_300_K_per_cm3": 7.2e+20, "distance_to_the_next_conduction_band_of_its_spin_eV": 0.07, "hole_mass_mₑ": 21, "hole_masses_by_direction_mₑ": {"at 20° from b": 11, "at 14° from [011]": 25, "at 5° from the normal to the bc plane": "over 50"}, "hole_density_of_states_mass_mₑ": 7.7, "effective_density_of_valence_states_at_300_K_per_cm3": 5.4e+20, "distance_to_the_next_valence_band_of_its_spin_eV": 0.06}, "ground_state": {"method": "r²SCAN+U", "program": "dft", "energy_above_hull_meV_per_atom": 0, "magnetic_order": "antiferromagnetic"}, "notes_on_the_results": {"notes": ["Electrons: 17.6 mₑ at 3° from b, 36.1 at 19° from [101] and 960 at 11° from [10−1], with a harmonic mean of 35.0. Their density-of-states mass, with all bands and valleys, is 9.38 mₑ. At the edge's own wavevector, the next band of its spin lies 0.15 eV higher. Among the states within 0.1 eV of the edge, that vertical distance falls to about 0.07 eV.", "Holes: 11.1 mₑ at 20° from b, 25.2 at 14° from [011] and 100 at 5° from the normal to the bc plane, with a harmonic mean of 21.4. Their density-of-states mass, with all bands and valleys, is 7.70 mₑ. At the edge's own wavevector, the next band of its spin lies 0.11 eV lower. Among the states within 0.1 eV of the edge, that vertical distance falls to about 0.06 eV.", "The magnetic cell is twice as large as the crystal's primitive cell. That folds the bands, so the next band can be the same one, brought from another wavevector."], "on_the_method": {"known_error": "We have no test on magnets or on bands as narrow as its electrons' and holes', whose masses depend strongly on the functional and the U, and whose real carriers often hop as small polarons."}}, "run_times": {"this_property": ["r²SCAN+U single point with band energies, 6 runs (60 atoms, 60 k-points, spin-polarised): from 3.3 min (bands at 38 k-points) to 7.9 min (bands at 160 k-points) on 16 vCPUs (AMD EPYC), summing to 34 min.", "BoltzTraP2, band interpolation and Boltzmann transport (60 atoms, 20 bands, 110 irreducible k-points): 4 s on 4 vCPUs (Intel Xeon).", "Together these used 9.2 vCPU-hours."]}}